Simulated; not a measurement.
{"formula": "Mg2WO5", "space_group": "Cmcm", "property": "surface energy and band edges", "of": {"face": "(1 0 0)", "termination": "Mg2WO5, with Mg2WO5 at 1.90 Å beneath it as cut"}, "method": {"name": "r²SCAN on a slab, with HSE06 for the band edges that are marked so", "program": "dft", "known_error": "In our tests on ten faces, ionisation energies were on average 0.4 eV off in HSE06 and 0.8 in r²SCAN, and up to 1.1 and 1.7 too low (MgO), and seven faces' affinities 0.3 and 0.4 eV off on average, and up to 0.9 and 1.2; the surface energy is untested."}, "notes": ["The cut breaks 7.9 Mg–O (2.02 Å) and 4.0 W–O (1.94 Å) bonds per nm², for the two new faces together.", "The slab is bare and stoichiometric. A learned potential (PET-OMat) chose its cut and starting positions, from which r²SCAN relaxed it, with its middle held. A reconstruction may have been missed.", "The values leave out spin–orbit coupling.", "The remaining notes are on the crystal's structure and ground state.", "The gap in r²SCAN is typically 20 to 30% too narrow, by our tests."], "caution": "Some of these results are doubtful; see the notes after them.", "structure": {"cell": {"a": 3.804, "b": 10.061, "c": 10.006}, "sites": [["Mg", "8f", 0, 0.1426, 0.0576], ["W", "4c", 0, 0.8223, 0.25], ["O", "4c", 0, 0.2838, 0.25], ["O", "8f", 0, 0.0446, 0.6243], ["O", "8f", 0, 0.2995, 0.5947]], "relaxed_in": "r²SCAN", "starting_structure": "a calculated one from the Alexandria database", "slab": {"atoms": 144, "thickness_A": 17.1, "surface_cell": {"a": 10.01, "b": 10.06, "gamma": 90.0}}}, "values": {"surface_energy_J_per_m2": 0.79, "ionisation_energy_eV": 7.06, "electron_affinity_eV": 4.21, "ionisation_energy_hse06_eV": 7.88, "electron_affinity_hse06_eV": 3.98, "gap_at_face_eV": 2.85, "tensile_surface_stress_averaged_over_directions_N_per_m": -0.2, "outer_atoms_move_out_from_slab_middle_A": {"Mg": {"least": -0.24, "greatest": -0.1}, "W": 0.01, "O": {"least": -0.33, "greatest": 1.11}}}, "ground_state": {"method": "r²SCAN", "program": "dft", "energy_above_hull_meV_per_atom": 74, "magnetic_order": "none"}, "notes_on_the_results": {"notes": ["Relaxing moves O atoms by up to 1.4 Å, so the values are of a face that has rearranged, and may no longer end as it was cut.", "The surface stress isn't converged with thickness: a thinner slab gives 0.7 N/m."]}, "run_times": {"this_property": ["The learned potential PET-OMat, first guess at the structure, which DFT may not use (16 atoms): 11 s on 4 vCPUs (Intel Xeon).", "The learned potential PET-OMat, screening and relaxations of candidate slabs, 3 runs (at most 128 atoms): from 1.7 min (1 face) to 12 min (14 faces) on 16 vCPUs, summing to 16 min.", "r²SCAN relaxation in a fixed cell (32 atoms, 15 k-points, cell with vacuum, 7 steps): 24 s on 4 vCPUs (AMD EPYC 9R45).", "r²SCAN relaxation in a fixed cell, 5 runs (cell with vacuum): from 19 s (48 atoms, 10 k-points, 6 steps) to 1.9 min (144 atoms, 4 k-points, 7 steps) on 16 vCPUs (AMD EPYC), summing to 4.0 min.", "r²SCAN single point, 6 runs (cell with vacuum): from 12 s (32 atoms, 36 k-points) to 54 s (144 atoms, 4 k-points) on 16 vCPUs (AMD EPYC), summing to 3.0 min.", "r²SCAN single point, 6 runs: from 13 s (16 atoms, 60 k-points) to 47 s (48 atoms, 12 k-points, cell with vacuum) on 4 vCPUs, summing to 2.5 min.", "r²SCAN single point with band energies, 3 runs (cell with vacuum): from 37 s (48 atoms, 36 k-points, bands at 43 k-points) to 2.5 min (144 atoms, 4 k-points, bands at 12 k-points) on 16 vCPUs (AMD EPYC), summing to 4.1 min.", "r²SCAN single point with band energies, 2 runs (16 atoms, bands at 1 k-point): 10 s (81 k-points) and 10 s (48 k-points) on 4 vCPUs (AMD EPYC).", "HSE06 single point with band energies (16 atoms, 81 k-points, bands at 1 k-point): 35 s on 16 vCPUs (AMD EPYC).", "HSE06 single point, 2 runs (cell with vacuum): 4.1 min (32 atoms, 16 k-points) and 11 min (48 atoms, 8 k-points) on 16 vCPUs (AMD EPYC).", "HSE06 single point (96 atoms, 4 k-points, cell with vacuum): 32 min on 32 vCPUs (AMD EPYC).", "Together these used 29 vCPU-hours.", "These runs were for 3 cuts of its faces together."]}}